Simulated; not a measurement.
{"formula": "CeO2", "space_group": "Fm-3m", "property": "relaxed structure and ground state", "method": {"name": "SCAN", "program": "VASP 6.6.1", "in_general": "The crystal is relaxed with density functional theory in VASP, a plane-wave PAW code, using SCAN, a meta-GGA functional, with spin. DFT starts from a learned potential's guess (PET-MAD or PET-OMat) where that lies near the starting structure, and from the starting structure too where the guess goes far. A few collinear magnetic orders are tried wherever a moment survives, and the relaxation keeps the starting symmetry unless such an order lowers it. All this is at 0 K, for perfectly ordered crystals, without zero-point energy, spin–orbit coupling, a Hubbard U or long-range dispersion forces. VASP gives the energies, forces and stresses, and our own optimiser moves the atoms and the cell, with the stress corrected for the finite cutoff."}, "values": {"volume_Å3_per_atom": 13.3, "density_g_per_cm3": 7.16, "formation_energy_eV_per_atom": -3.767, "band_gap_eV": 2.21, "least_direct_gap_eV": 2.31, "magnetic_order": "none"}, "structure": {"cell": {"a": 5.425}, "sites": [["Ce", "4a", 0, 0, 0], ["O", "8c", 0.25, 0.25, 0.25]], "relaxed_in": "SCAN", "starting_structure": "a measured one from the Crystallography Open Database", "before_relaxation": {"space_group": "Fm-3m", "cell": {"a": 5.41}, "sites": [["Ce", "4a", 0, 0, 0], ["O", "8c", 0.25, 0.25, 0.25]]}}, "measured": ["Measured at 295 K: a = 5.410 Å (Artini et al., Inorganic Chemistry, 2015; COD 4343161). The relaxed volume is 0.8% larger."], "notes_on_the_results": {"notes": ["Relaxed CeO₂: space group Fm-3m, 3 atoms in the primitive cell, 13.30 Å³ per atom, 7.16 g/cm³", "Neighbours: Ce has 8 O at 2.35 Å [CeO₈ cube]. O has 4 Ce at 2.35 Å. The shortest Ce–Ce distance is 3.84 Å.", "Formation energy: −3.767 eV per atom, from fcc Ce (space group Fm-3m) and O₂ molecules.", "Magnetism: no moments survive from a start with parallel spins.", "Band gap (SCAN): 2.21 eV, indirect, from a point near k = (0.53, 0.53, 0) to L. The least direct gap is 2.31 eV, at a point near k = (0.56, 0.56, 0). Here k is in the reciprocal axes of the conventional cell."]}, "run_times": {"this_calculation": ["VASP, SCAN single point, 2 runs (3 atoms): 39 s (8×8×8 k-mesh) and 2.1 min (5×5×5 k-mesh, spin-polarised, light settings) on 4 vCPUs (AMD EPYC).", "The learned potential PET-OMat, finite-difference Hessian to precondition DFT's relaxation (3 atoms): 11 s on 4 vCPUs (AMD EPYC).", "VASP, SCAN relaxation (3 atoms, 5×5×5 k-mesh, 3 steps): 71 s on 4 vCPUs (AMD EPYC).", "VASP, SCAN single point with band energies (3 atoms, 6×6×6 k-mesh, bands at 91 k-points): 66 s on 4 vCPUs (AMD EPYC).", "Together these used 21 vCPU-minutes."]}}